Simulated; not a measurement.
{"formula": "Cu3Zn2", "space_group": "Fdd2", "property": "optical response and colour of a metal", "method": {"name": "r²SCAN", "program": "dft", "known_error": "In our tests on 21 metals, its reflectance near 633 nm missed the measured one by 4 percentage points in the median, but by 19 to 28 in copper, TiN and AuAl₂, and in an earlier test by 38 in VN."}, "notes": ["The spectrum is that of independent particles, without local fields or spin–orbit coupling. The free electrons' damping isn't calculated, but taken as 0.1 eV. The transitions between bands are smeared by 0.1 eV, and their lifetimes, which would smooth peaks and dips, are left out.", "A reflectance is a flat surface's at normal incidence, and the colour is that of its mirror reflection in daylight. They and ε are means over polarisations. The film is free-standing and has that mean ε, and the sunlight is AM1.5G. The sphere is far smaller than the wavelength, and a value for a range is a mean over photon energy.", "r²SCAN puts the filled d bands of Cu too high, so any transitions from them begin too low, in a true metal by some tenths of an eV.", "The lowest plasmon is taken as the first energy at which ε₁ rises through zero with an ε₂ under 2, or under 5 if that zero is sharp. The strongest peak of energy loss can lie far higher. Over 8 eV ε₁ often grazes zero, so the plasmon can be many eV wide, and another zero could have counted. Its energy hasn't been tested against measurement."], "structure": {"cell": {"a": 8.595, "b": 12.268, "c": 4.663}, "sites": [["Cu", "8a", 0, 0, 0], ["Cu", "16b", 0.0424, 0.0992, 0.466], ["Zn", "16b", 0.0293, 0.2, 0.9326]], "relaxed_in": "r²SCAN", "starting_structure": "a calculated one from the Alexandria database"}, "values": {"unscreened_plasma_energy_of_free_electrons_eV": 7.25, "least_unscreened_plasma_energy_over_polarisations_eV": 6.69, "polarisation_of_plasmon_and_onset": "along b", "lowest_plasmon_eV": 13.01, "interband_onset_eV": null, "reflectance_percent": {"450 nm": 61, "550 nm": 63, "633 nm": 69, "650 nm": 70}, "permittivity_at_633_nm": {"ε1": -12, "ε2": 15}, "interband_ε2": {"0.5 eV": 27, "0.75 eV": 30, "1 eV": 30, "1.25 eV": 31, "1.5 eV": 30, "2 eV": 14, "3 eV": 11, "5 eV": 5.4}, "plasmonic_quality_−ε1/ε2_at_633_nm": 0.8, "colour_CIELAB": {"L*": 84, "a*": 2, "b*": 3, "C*": 3}, "sunlight_absorbed_by_an_opaque_piece_percent": 27, "daylight_through_a_10_nm_film_percent": 25, "width_of_hyperbolic_range_eV": 0.0, "absorption_of_a_small_sphere_in_water_um2_per_um3": {"400 to 700 nm": 17, "700 to 1350 nm": 3.3}, "mean_interband_ε2_from_800_to_2500_nm": 30}, "ground_state": {"method": "r²SCAN", "program": "dft", "energy_above_hull_meV_per_atom": 16, "magnetic_order": "none"}, "notes_on_the_results": {"notes": ["The free electrons' plasma energy is 7.25 eV (7.4 along a, 7.6 along b and 6.7 along c). The plasmon is given for light polarised along b, where the crystal conducts best. With the transitions between bands, the lowest plasmon lies at 13.01 eV, where that polarisation's ε₁ rises through zero and ε₂, with the free electrons' part, is 1.2.", "Up to 8 eV, the mean ε₂ of the transitions between bands has a local peak of 37 at 1.4 eV. For light polarised along b, the ε₂ of the transitions between bands is already over 1 at 0.3 eV, the lowest energy that is looked at, so no onset is given. A clear window, in which it stays under 1 just above the plasmon, is looked for only where the plasmon lies under 5 eV.", "At 633 nm, by axis, ε is −17 + 18i along a, −3.7 + 16i along b and −16 + 11i along c. Depending on the polarisation, it reflects 73% along a, 55% along b and 77% along c, a contrast of 22 points.", "The absorption of a small sphere of it in water has no strong, clear peak between 0.5 and 5 eV, but rises to 100 μm² per μm³ by 5 eV. The sphere's plasmon needs ε₁ near −3.5 and a small ε₂.", "From 1.17 eV to 1.32 eV, ε₁ is negative for one polarisation and positive for another. But to count as hyperbolic it has to be larger in size than ε₂ in both, and no such range is 0.05 eV wide. Within that stretch it comes nearest at 1.24 eV, where ε is 5.1 + 36i along a, −22 + 21i along b and −40 + 42i along c."]}, "run_times": {"this_property": ["r²SCAN single point with independent-particle optics (10 atoms, 500 k-points, 250-point k-mesh for the optics, 122 bands, k·p interpolation between the k-points): 2.5 min on 4 vCPUs (AMD EPYC)."]}}